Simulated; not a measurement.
{"formula": "Tl3ScCr2Se6", "space_group": "C2/m", "property": "electric field gradients and quadrupole couplings", "method": {"name": "r²SCAN", "program": "dft", "known_error": "In our tests on 74 crystals, none a known magnet or with a U, 83 quadrupole couplings lay typically 10% from the measured ones, but small ones can be far off, and in four salts with nearly degenerate d orbitals Fe's Mössbauer splittings were mostly 1.6 to 3 times too large."}, "notes": ["The gradients are for atoms at rest. Vzz is the tensor's principal value of largest size. A coupling is the size of eQVzz/h, for the isotope's tabulated quadrupole moment Q (Stone, IAEA, INDC(NDS)-0833, 2021). A site's number counts its element's sites in the structure's order.", "Spin–orbit coupling is left out, which can move the gradients at and beside Tl. In our tests it moved some heavy elements' by next to nothing, and Bi's in Bi₂Se₃ by over half.", "We haven't compared a gradient at Tl1 and Tl2 with measurement, so the known error doesn't cover it.", "The gradients are those of the magnetic state, whose order, uneven filling of the orbitals or slight distortion can give a site a gradient or an asymmetry that the structure's symmetry forbids. Where it makes a site's atoms differ, the largest is given. An NQR line leaves out the hyperfine field of that order, which would split it.", "The remaining notes are on the crystal's structure and ground state.", "Without a U, r²SCAN can turn an insulating sulfide or selenide with moments into a metal, as r²SCAN did GaV₄S₈ in our tests, though most such metals had no gap in HSE06 either.", "r²SCAN can give a metal moments that are too large, or that the real one lacks, and can choose the wrong order."], "caution": "Some of these results are doubtful; see the notes after them.", "structure": {"cell": {"a": 6.661, "b": 11.521, "c": 7.957, "beta": 106.16}, "sites": [["Tl", "2a", 0, 0, 0], ["Tl", "4g", 0, 0.3395, 0], ["Sc", "2d", 0, 0.5, 0.5], ["Cr", "4h", 0, 0.1667, 0.5], ["Se", "4i", 0.2124, 0, 0.6812], ["Se", "8j", 0.2362, 0.326, 0.6868]], "relaxed_in": "r²SCAN", "starting_structure": "a calculated one from the Alexandria database"}, "values": {"sites": {"Tl1": {"Vzz_1e21_V_per_m2": -11.9, "asymmetry": 0.05}, "Tl2": {"Vzz_1e21_V_per_m2": -10.4, "asymmetry": 0.23}, "Sc": {"Vzz_1e21_V_per_m2": 0.85, "asymmetry": 0.86, "Vzz_axis": "at 69° to its shortest bond (to Se)", "isotope": "45Sc", "quadrupole_coupling_size_MHz": 4.5, "highest_NQR_line_MHz": 0.886}, "Cr": {"Vzz_1e21_V_per_m2": 0.34, "asymmetry": 0.01, "isotope": "53Cr", "quadrupole_coupling_size_MHz": 1.22, "highest_NQR_line_MHz": 0.612}, "Se1": {"Vzz_1e21_V_per_m2": -9.22, "asymmetry": 0.08}, "Se2": {"Vzz_1e21_V_per_m2": -8.58, "asymmetry": 0.1}}}, "ground_state": {"method": "r²SCAN", "program": "dft", "energy_above_hull_meV_per_atom": 23, "magnetic_order": "ferromagnetic", "kind_of_order_is_decided_in_this_method": false}, "notes_on_the_results": {"notes": ["At Tl1, Tl2, Cr, Se1 and Se2, a coarser mesh of k-points may change the gradient by up to a quarter, or by 0.04 × 10²¹ V/m² where it is small.", "Where the asymmetry is near 1, Vzz's sign and axis say little.", "The remaining notes are on the crystal's structure and ground state.", "The magnetic order is undecided, since the lowest states are too close to rank with confidence."]}, "run_times": {"this_property": ["r²SCAN single point with electric field gradients, 2 runs (12 atoms, spin-polarised): 78 s (360 k-points) and 2.8 min (648 k-points) on 16 vCPUs (Intel Xeon)."]}}